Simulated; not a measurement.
{"formula": "Ba2BiInSe5", "space_group": "Cmc2_1", "property": "relaxed structure and ground state", "method": {"name": "rVV10", "program": "VASP 6.6.1", "in_general": "The crystal is relaxed with density functional theory in VASP, a plane-wave PAW code, using rVV10, a nonlocal van der Waals functional, with spin. DFT starts from a learned potential's guess (PET-MAD or PET-OMat) where that lies near the starting structure, and from the starting structure too where the guess goes far. A few collinear magnetic orders are tried wherever a moment survives, and the relaxation keeps the starting symmetry unless such an order lowers it. All this is at 0 K, for perfectly ordered crystals, without zero-point energy, spin–orbit coupling or a Hubbard U. VASP gives the energies, forces and stresses, and our own optimiser moves the atoms and the cell, with the stress corrected for the finite cutoff.", "caveats": ["Spin–orbit coupling, which is left out, may narrow or close this gap. In our tests on 266 insulators with bismuth, pooled over methods from PBE and r²SCAN to hybrids and G₀W₀, it took 0.45 eV off the gap in the median, and up to 1.7."]}, "structure": {"cell": {"a": 4.391, "b": 19.351, "c": 13.362}, "sites": [["Ba", "4a", 0, 0.113, 0], ["Ba", "4a", 0, 0.1294, 0.3719], ["Bi", "4a", 0, 0.2166, 0.6623], ["In", "4a", 0, 0.4433, 0.243], ["Se", "4a", 0, 0.0453, 0.6283], ["Se", "4a", 0, 0.2836, 0.0141], ["Se", "4a", 0, 0.3124, 0.3209], ["Se", "4a", 0, 0.3602, 0.6836], ["Se", "4a", 0, 0.4948, 0.9157]], "relaxed_in": "rVV10", "starting_structure": "a measured one from the Crystallography Open Database", "before_relaxation": {"space_group": "Cmc2_1", "cell": {"a": 4.328, "b": 19.117, "c": 13.181}, "sites": [["Ba", "4a", 0, 0.1128, 0], ["Ba", "4a", 0, 0.1284, 0.3758], ["Bi", "4a", 0, 0.218, 0.6638], ["In", "4a", 0, 0.4408, 0.2426], ["Se", "4a", 0, 0.0444, 0.6325], ["Se", "4a", 0, 0.2837, 0.0185], ["Se", "4a", 0, 0.3123, 0.321], ["Se", "4a", 0, 0.3587, 0.6855], ["Se", "4a", 0, 0.4965, 0.9127]]}}, "values": {"volume_Å3_per_atom": 31.54, "density_g_per_cm3": 5.81, "formation_energy_eV_per_atom": -1.242, "band_gap_eV": 0.85, "least_direct_gap_eV": 0.96, "magnetic_order": "none"}, "measured": ["Measured at an unlisted temperature: a = 4.328 Å, b = 19.117 Å and c = 13.181 Å (Lin et al., Journal of Materials Chemistry, 2012; COD 7215114). The relaxed volume is 4.1% larger. In the measured cell, the relaxed fractional coordinates put every atom within 0.07 Å of its measured place."], "notes_on_the_results": {"notes": ["Relaxed Ba₂BiInSe₅: space group Cmc2_1, 18 atoms in the primitive cell, 31.54 Å³ per atom, 5.81 g/cm³", "Neighbours: Ba1 and Ba2 have 8 Se at 3.31 to 3.79 Å. Bi has 6 Se at 2.79 to 3.35 Å [BiSe₆ octahedron, uneven bonds, angles 85 to 96°]. In has 4 Se (1 at 2.60, 2 at 2.69 and 1 at 2.74 Å) [InSe₄ tetrahedron, angles 95 to 118°]. Se1 has 2 In at 2.69 Å (110° apart), 1 Bi at 3.35 Å and 2 Ba at 3.51 and 3.79 Å. Se2 has 2 Bi at 2.96 Å (96° apart) and 3 Ba (1 at 3.31 and 2 at 3.36 Å). Se3 has 1 In at 2.74 Å, 2 Bi at 3.10 Å and 3 Ba (2 at 3.55 and 1 at 3.61 Å). Se4 has 1 Bi at 2.79 Å and 4 Ba (2 at 3.33 and 2 at 3.35 Å). Se5 has 1 In at 2.60 Å and 4 Ba (2 at 3.31 and 2 at 3.36 Å). The shortest Bi–In distance is 3.94 Å.", "Formation energy: −1.242 eV per atom, from bcc Ba (space group Im-3m), rhombohedral Bi (space group R-3m), fcc In (space group Fm-3m, not its usual form) and trigonal Se (space group P3_121).", "Magnetism: no moments survive from a start with parallel spins.", "Band gap (rVV10): 0.85 eV, indirect, from a point near k = (0.26, 0.97, 0) to Γ. The least direct gap is 0.96 eV, at Γ. Spin–orbit coupling, which is left out, may narrow or close this gap. In our tests on 266 insulators with bismuth, pooled over methods from PBE and r²SCAN to hybrids and G₀W₀, it took 0.45 eV off the gap in the median, and up to 1.7. Here k is in the reciprocal axes of the conventional cell."]}, "run_times": {"this_calculation": ["VASP, rVV10 single point, 2 runs (18 atoms): 2.0 min (10 k-points, spin-polarised, light settings) and 3.2 min (40 k-points) on 32 vCPUs (Intel Xeon).", "The learned potential PET-OMat, finite-difference Hessian to precondition DFT's relaxation (18 atoms): 9 s on 4 vCPUs (AMD EPYC).", "VASP, rVV10 relaxation (18 atoms, 20 k-points, 4 steps): 6.2 min on 32 vCPUs (Intel Xeon).", "VASP, rVV10 single point with band energies (18 atoms, 40 k-points, bands at 77 k-points): 10 min on 32 vCPUs (AMD EPYC).", "Together these used 12 vCPU-hours."]}}